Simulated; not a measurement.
{"formula": "Li4TlSbO6", "space_group": "C2/m", "property": "effective masses", "method": {"name": "r²SCAN without spin–orbit coupling or phonons, as the bare bands' conductivity masses, averaged over each edge's carriers at 300 K", "program": "The DFT code and BoltzTraP2 26.3.1", "known_error": "In our tests against HSE06 with spin–orbit coupling, r²SCAN's mean masses were 8% off for the electrons of 12 semiconductors and 13% off for the holes of nine, which were mostly too light."}, "notes": ["A carrier's mass is the harmonic mean over directions.", "The distance to the next band is the least at one k-point, among the states within 0.1 eV of the edge.", "Coordinates of k are in the reciprocal axes of the conventional cell.", "The remaining notes are on the crystal's structure and ground state.", "The gap in r²SCAN is typically 20 to 30% too narrow, by our tests."], "values": {"electron_mass_mₑ": 0.36, "electron_masses_by_direction_mₑ": {"at 2° from [101]": 0.28, "at 3° from [10−1]": 0.4, "along b": 0.46}, "electron_density_of_states_mass_mₑ": 0.36, "effective_density_of_conduction_states_at_300_K_per_cm3": 5.5e+18, "conduction_bottom_at": "Γ", "distance_to_the_next_conduction_band_eV": 4.35, "hole_mass_mₑ": 1.2, "hole_masses_by_direction_mₑ": {"along [101]": 0.59, "along b": 1.4, "along [10−1]": 9.0}, "hole_density_of_states_mass_mₑ": 1.8, "effective_density_of_valence_states_at_300_K_per_cm3": 6.2e+19, "valence_top_at": "zone-boundary point k = (0, 1, 0)", "distance_to_the_next_valence_band_eV": 0.33}, "structure": {"cell": {"a": 5.308, "b": 9.141, "c": 5.262, "beta": 107.08}, "sites": [["Li", "4g", 0, 0.3401, 0], ["Li", "4h", 0, 0.1709, 0.5], ["Tl", "2a", 0, 0, 0], ["Sb", "2d", 0, 0.5, 0.5], ["O", "4i", 0.2664, 0, 0.7307], ["O", "8j", 0.2211, 0.3441, 0.7315]], "relaxed_in": "r²SCAN", "starting_structure": "a calculated one, made by putting other elements into a structure from the Materials Project or the Crystallography Open Database and relaxing it with the learned potential PET-OMat"}, "ground_state": {"method": "r²SCAN", "program": "dft", "energy_above_hull_meV_per_atom": 20, "magnetic_order": "none"}, "run_times": {"this_property": ["r²SCAN single point with band energies, 5 runs (12 atoms, 80 k-points): from 5 s (bands at 150 k-points) to 12 s (bands at 296 k-points) on 16 vCPUs (Intel Xeon), summing to 42 s.", "BoltzTraP2, band interpolation and Boltzmann transport (12 atoms, 4 bands, 664 irreducible k-points): 13 s on 4 vCPUs (AMD EPYC).", "Together these used 12 vCPU-minutes."]}}